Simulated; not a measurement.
{"formula": "Na2AgNbSe4", "space_group": "I-42m", "property": "band gap", "method": {"name": "HSE06, without phonons or spin–orbit coupling, but for the values that name the coupling", "program": "dft", "known_error": "In our tests on nine compounds of Cu with an early transition metal, HSE06 was usually too wide, by 0.3 eV on average, and in two such oxides of Ag it was within 0.25."}, "notes": ["Coordinates of k are in the reciprocal axes of the conventional cell."], "values": {"band_gap_eV": 1.71, "gap_type": "direct", "valence_top_at": "zone-boundary point k = (1, 0, 0)", "conduction_bottom_at": "zone-boundary point k = (1, 0, 0)", "least_direct_gap_eV": 1.71, "band_gap_with_spin_orbit_eV": 1.68}, "structure": {"cell": {"a": 7.683, "c": 6.618}, "sites": [["Na", "4c", 0, 0.5, 0], ["Ag", "2a", 0, 0, 0], ["Nb", "2b", 0, 0, 0.5], ["Se", "8i", 0.1807, 0.1807, 0.2847]], "relaxed_in": "r²SCAN", "starting_structure": "a calculated one from the Alexandria database"}, "ground_state": {"method": "r²SCAN", "program": "dft", "energy_above_hull_meV_per_atom": 38, "band_gap_eV": 1.2, "magnetic_order": "none"}, "notes_on_the_results": {"notes": ["The gap with spin–orbit coupling is HSE06's, less the 0.03 eV that the coupling takes from the gap in r²SCAN on this structure."]}, "run_times": {"this_property": ["HSE06 single point with band energies (8 atoms, 5×5×5 k-mesh, bands at 3 k-points): 66 s on 16 vCPUs (Intel Xeon).", "r²SCAN+SOC single point with band energies (8 atoms, 45 k-points, with a search for the band edges over many further k-points): 25 s on 16 vCPUs (Intel Xeon).", "Together these used 24 vCPU-minutes.", "Of these, the runs added for a study of the band edges with spin–orbit coupling (methods run: r²SCAN+SOC) used 6.7 vCPU-minutes.", "A calculation may also rest on runs that weren't added for it."]}}